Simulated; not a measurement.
{"formula": "AgF", "space_group": "Fm-3m", "property": "the optical frequencies, with the atoms that move in each", "method": {"name": "lattice dynamics at Γ, starting from the crystal as relaxed in PBE0", "program": "our DFT code", "run_in": "PBE0", "as_run": ["Our DFT code calculated the vibrations at Γ by perturbation theory in PBE0, for the relaxed crystal."], "in_general": "The harmonic frequencies at the zone centre of the primitive cell are calculated in the ground state's own method and magnetic order, for a metal or an insulator. They leave out the longitudinal shift, anharmonicity and the rest of the zone, so they can't show that a crystal is stable. Against 15 or more crystals' measurements, r²SCAN's and HSE06's highest frequency was typically 2 or 3% off, more if soft. Our DFT code gives the force constants, or VASP the forces on displaced atoms, from which our own scripts take them. The scripts impose the crystal's symmetry and the acoustic sum rule, and find the modes."}, "notes": ["Our DFT code calculated the vibrations at Γ by perturbation theory in PBE0, for the relaxed crystal."], "structure": {"cell": {"a": 4.992}, "sites": [["Ag", "4a", 0, 0, 0], ["F", "4b", 0.5, 0.5, 0.5]], "relaxed_in": "PBE0", "starting_structure": "a measured one from the Crystallography Open Database"}, "values": {"lowest_optical_vibration_at_Γ_in_cm⁻¹": 161, "highest_vibration_at_Γ_without_the_longitudinal_shift_in_cm⁻¹": 161}, "notes_on_the_results": {"notes": ["Optical vibrations at Γ in cm⁻¹: 161 (×3). Its kinetic energy is 85% F and 15% Ag. In a polar crystal these are the transverse frequencies.", "Each element's frequency in cm⁻¹, if one of its atoms moved in every primitive cell, all in step, with the other atoms held, as a root mean square over sites and directions: Ag 62 and F 148. That leaves out the forces between an atom and its own copies, the nearest 3.5 Å away, so an atom that moved alone could be far faster. The root mean square of all the frequencies at Γ, with the three acoustic ones as zero, is 114 cm⁻¹."]}, "run_times": {"this_calculation": ["Our DFT code, PBE0 DFPT Γ-point phonons with their ground state (2 atoms, 9×9×9 k-mesh): 81 s on 16 vCPUs (Intel Xeon)."]}}